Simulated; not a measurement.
{"formula": "CsCd4Sb3", "space_group": "P4/mmm", "property": "plasma frequency and Fermi velocity", "method": {"name": "r²SCAN+rVV10", "program": "The DFT code and BoltzTraP2 26.3.1", "known_error": "In our tests on 28 metals, its plasma frequencies missed the measured ones by 13% in the median and were mostly too high, most of all in the magnets Fe and FeSn, at 1.7 and 2.6 times the measured."}, "notes": ["The sums over the Fermi surface are at 300 K, without spin–orbit coupling. The plasma frequency is Drude's, unscreened. All electrons are taken to have one mean free path λ, which isn't calculated. Correlations that make electrons heavier are left out."], "caution": "Some of these results are doubtful; see the notes after them.", "structure": {"cell": {"a": 4.71, "c": 11.435}, "sites": [["Cs", "1a", 0, 0, 0], ["Cd", "4i", 0, 0.5, 0.3363], ["Sb", "1b", 0, 0, 0.5], ["Sb", "2h", 0.5, 0.5, 0.1929]], "relaxed_in": "r²SCAN+rVV10", "starting_structure": "a calculated one, made by putting other elements into a structure from the Materials Project or the Crystallography Open Database and relaxing it with the learned potential PET-OMat"}, "values": {"plasma_frequency_eV": 0.65, "rms_fermi_velocity_1e5_m_per_s": 2.56, "resistivity_times_mean_free_path_1e-16_ohm_m2": 405, "lowest_plasma_frequency_eV": 0.14, "highest_plasma_frequency_eV": 0.79, "resistivity_times_mean_free_path_along_best_axis_1e-16_ohm_m2": 280, "resistivity_times_mean_free_path_along_worst_axis_1e-16_ohm_m2": null}, "ground_state": {"method": "r²SCAN+rVV10", "program": "dft", "energy_above_hull_meV_per_atom": 1, "magnetic_order": "none"}, "notes_on_the_results": {"notes": ["The plasma frequency is 0.79 eV in the ab plane and 0.14 along c, with a root mean square of 0.65. On their own k-mesh, these sums have 0.079 states per eV and atom at the Fermi level.", "The resistivity times λ is 280 × 10⁻¹⁶ Ω m² in the ab plane and 3900 along c, with a harmonic mean of 405. A product of over 999 isn't given as a value, since it is only rough, and the k-mesh's noise can make it far too low.", "A plasma frequency under 0.2 eV may be mostly the k-mesh's noise.", "A check of the slopes at some points suggests that the interpolation makes the plasma frequency about 5% too low.", "In this method it has few carriers, whose number rests on a slight overlap of the bands, so these figures are only rough.", "The remaining notes are on the crystal's structure and ground state.", "The ground state's bands, in r²SCAN+rVV10, touch or overlap only slightly, and that functional can close a real gap.", "Spin–orbit coupling takes the ground state's density of states at the Fermi level from 0.07 to 0.04 per eV per atom."]}, "run_times": {"this_property": ["r²SCAN+rVV10 single point with band energies (8 atoms, 196 k-points, bands at 40 k-points): 28 s on 4 vCPUs (Intel Xeon).", "r²SCAN+rVV10 single point with band energies, 16 runs (8 atoms, 196 k-points): from 14 s (bands at 216 k-points) to 1.9 min (bands at 2,460 k-points) on 16 vCPUs (Intel Xeon), summing to 10 min.", "BoltzTraP2, band interpolation and Boltzmann transport, 5 runs (8 atoms, 4 bands): from 4 s (40 irreducible k-points) to 21 s (1,350 irreducible k-points) on 4 vCPUs (AMD EPYC), summing to 40 s.", "BoltzTraP2, band interpolation and Boltzmann transport, 2 runs (8 atoms, 4 bands): 55 s (3,570 irreducible k-points) and 11 min (9,840 irreducible k-points) on 32 vCPUs.", "Together these used 9.3 vCPU-hours."]}}